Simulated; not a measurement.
{"formula": "CrFeB", "space_group": "Pnma", "property": "orbital make-up of the electronic states", "method": {"name": "r²SCAN, with Löwdin's projections of the states", "program": "our DFT code", "known_error": "In our tests on 61 crystals, our DFT code and VASP agreed within 0.05 eV on a centre and 1 point on a share nine times in ten, but another choice of orbitals often changes a share by 10 to 60% of itself, and typically moves a centre by 0.1 eV, or by 0.3 for an early metal's d and 0.7 for a metal's p."}, "notes": ["Our DFT code projects the states on free atoms' orbitals, made orthogonal by Löwdin's method, and our own script averages over energy, so counts and shares are approximate.", "A shell's centre is the mean energy of the middle 80% of its filled states, over all its element's atoms, and its marks are the means around their 10% and 90% points. Its count includes its share of the bonds, so a formally empty shell has one too.", "Energies are from the Fermi level, and states are counted down to −12 eV, or −17 for Cr 3d and B 2p. A shell may have gaps between its marks, so its centre is a mean and needn't be a level. Weight in a distant band can pull a mark far out, and the centre too.", "Densities of states are of both spins, and are converged to about 5%, except beside narrow peaks and in dips. Those at the Fermi level are averaged over about 0.1 eV, so beside a steep edge they take in its tail.", "The rest of the states lies in shells that aren't named, such as most elements' outer s, or in no orbital, as between the atoms. Most metals' empty p shells aren't projected on, so their neighbours' counts and shares take in part of that weight.", "The remaining notes are on the crystal's structure and ground state.", "r²SCAN puts the magnetic metals Cr, Fe and Co too low in energy beside many of their compounds, so one that has been made can seem unstable, most of all where that element is among its competing phases.", "r²SCAN can give a metal moments that are too large, or that the real one lacks, and can choose the wrong order."], "values": {"filled_shells": {"Cr 3d": {"electrons_per_atom": 5.1, "centre_eV": -2.37, "lower_mark_eV": -5.7, "upper_mark_eV": -0.5}, "Fe 3d": {"electrons_per_atom": 6.7, "centre_eV": -2.96, "lower_mark_eV": -5.4, "upper_mark_eV": -1.0}, "B 2p": {"electrons_per_atom": 2.7, "centre_eV": -4.23, "lower_mark_eV": -6.6, "upper_mark_eV": -2.0}}, "states_at_the_fermi_level_per_eV_per_atom": 0.46, "mean_states_per_eV_per_atom_in_ranges_from_the_fermi_level": {"−1.5 to 0 eV": 0.7, "−0.3 to 0 eV": 0.54, "0 to 0.3 eV": 0.53, "0 to 1.5 eV": 0.8}, "shares_at_the_fermi_level_percent": {"Cr 3d": 58, "Fe 3d": 35, "B 2p": 4, "the rest": 3}, "states_at_the_fermi_level_per_eV_per_atom_of_its_element": {"Cr 3d": 0.8, "Fe 3d": 0.48, "B 2p": 0.051}}, "structure": {"cell": {"a": 5.586, "b": 2.944, "c": 6.778}, "sites": [["Cr", "4c", 0.026, 0.25, 0.1723], ["Fe", "4c", 0.1488, 0.25, 0.5574], ["B", "4c", 0.2632, 0.25, 0.8584]], "relaxed_in": "r²SCAN", "starting_structure": "a guess, made by putting other elements into another crystal's structure, and relaxing or resizing it with learned potentials"}, "ground_state": {"method": "r²SCAN", "program": "our DFT code", "energy_above_hull_meV_per_atom": 125, "magnetic_order": "ferromagnetic"}, "notes_on_the_results": {"notes": ["Within 1.5 eV of the Fermi level the density of states, per eV and atom and averaged over about 0.1 eV, is highest (1.18) at −1.45 eV. Within 1.5 eV of the Fermi level it is lowest (0.44) at +0.05 eV.", "The remaining notes are on the crystal's structure and ground state.", "Another structure of this formula, one from OQMD in space group Ima2, lies 10 meV per atom below the crystal."]}, "run_times": {"this_property": ["Our DFT code, r²SCAN single point with density of states (12 atoms, 504 k-points, 2,640-point k-mesh for the density of states, spin-polarised): 46 s on 16 vCPUs (AMD EPYC)."]}}